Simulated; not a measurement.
{"material": "amorphous SiO₂/largely crystalline HfO₂ with an oxide layer of 75% Zr and 25% Ca", "family": "dipole layers between amorphous silica and largely crystalline hafnia", "design": {"dopant": "Zr", "codopant": "Ca", "share": 25}, "added_cations_1e14_per_cm2": {"Ca": 1.81, "Zr": 5.44}, "method": "Learned potentials made this structure. NEP89 quenched the two films, and PET-MAD relaxed them, and then, with every mass set to 25 u, melted the middle of the stack at 5000 K, held it at 3200 K for 4.5 ps, cooled it to 1400 K in 9 ps and then to 100 K, and relaxed it. r²SCAN at 500 eV (PAW, Γ point, dipole correction) then relaxed it for up to 12 steps, towards 0.12 eV/Å. Atoms tagged 0 stayed where the potentials put them, and those tagged 2 moved as one body. The undoped stacks' and crystalline oxides' values were calculated beforehand in the DFT code, with the same PAW files. A threshold shift is the vacuum step of a blank, which is the same stack with a layer of HfO₂, less this stack's.", "check_against_measurements": "This method missed its check: for six elements, differences between mean shifts were 0.32 V off, where 0.25 was allowed and predicting no change gives 0.44. That supports a large change's direction, and not its size. The other quantities are unchecked. No measured shift was compared for Ca. No measured shift was compared for Zr.", "limits": "There is no silicon channel, gate metal or fixed charge, and the layer was put at the interface by hand. The potentials have no explicit long-range electrostatics. PET-MAD's energies favour large dipoles more than r²SCAN's do, so it probably exaggerates differences between layers. The slab's free faces can set its gap. The melt's height is fixed by an assumed volume for each oxide, which the added thickness mostly repeats.", "note": "This is one small glass. Its step scatters from glass to glass by 0.6 to 1.2 V, depending on the layer, so only the mean of many is a prediction. A state's shares are as the DFT code divides it among the atoms, and another division would give other shares.", "zero_of_the_shifts": "The blank only adds HfO₂ to HfO₂, which should shift nothing, yet its vacuum step lies 0.26 ± 0.05 V from that of the stack with no layer, for an unknown cause. So the zero of these shifts is unsure by about that much, and those from the blank were mostly more negative than the measured ones.", "threshold_shift_of_all_cells_V": {"mean": -0.308, "standard_error": 0.065, "cells": 126, "mean_from_the_stack_with_no_layer": -0.053}, "r2SCAN": {"vacuum_step_hafnia_less_silica_eV": -1.119, "slab_gap_eV": 4.429, "highest_filled_state_shares": {"O": 0.95, "Si": 0.01, "Hf": 0.03, "Zr": 0.01, "Ca": 0.0}, "lowest_empty_state_shares": {"O": 0.35, "Si": 0.01, "Hf": 0.1, "Zr": 0.51, "Ca": 0.03}, "threshold_shift_V": 0.351, "largest_force_left_eV_per_angstrom": 0.903, "dopants": {"Ca": {"effective_coordination_number": 4.02, "oxygen_bond_angstrom": 2.307, "share_of_its_oxygens_on_Si": 0.73, "share_of_its_oxygens_on_Hf": 0.18}, "Zr": {"effective_coordination_number": 5.22, "oxygen_bond_angstrom": 2.069, "share_of_its_oxygens_on_Si": 0.33, "share_of_its_oxygens_on_Hf": 0.59}}, "Si_O_Si_bridges": 40, "oxygens_on_one_Si": 16, "O_O_bonds": 0}, "structure_from_the_learned_potentials": {"cell_angstrom": [10.5, 10.5, 29.0], "elements": "O Si Si O O Si Si O O Si O O O O O O Si Si O O O O O Si O O O O O Si O O Si Si Si O O O O O Si O Si O O Si O Si O O O O O O Si Si Si O Si O Si O O O O O Si Si Si O O O O O Hf O O O O O Hf O Hf O Hf O O O O Hf O O O O O Hf O Hf Hf O Hf O O Hf Hf O O O O Hf O O Hf O O Hf Hf O Hf Hf O Hf Hf O O O Hf O O O O Hf O Hf O O Hf Hf O O O O O O O O O O Zr O O Zr O Zr O O O Zr O Zr Ca O Zr O Ca O", "tags": "1000100101101101111100110000111110100111001011001001100111001011001001112222122121212212112222211222212112121122122112121111112121122112221111111111111111111111111111", "positions_angstrom": [[10.274, 1.142, 16.474], [0.858, 0.258, 6.549], [0.683, 7.931, 6.201], [0.767, 7.976, 7.831], [4.666, 4.43, 15.564], [5.648, 7.048, 6.456], [1.409, 3.101, 6.614], [3.547, 6.065, 13.54], [6.904, 7.275, 5.403], [5.217, 0.722, 9.736], [5.873, 8.309, 20.105], [8.52, 2.298, 8.077], [6.953, 5.903, 15.67], [8.623, 2.622, 10.769], [2.857, 6.079, 7.921], [2.493, 10.496, 12.426], [0.406, 8.354, 15.177], [6.268, 7.37, 15.433], [9.397, 5.03, 11.211], [1.921, 9.011, 10.173], [10.346, 3.455, 6.356], [1.143, 9.414, 5.667], [2.408, 2.046, 10.806], [8.524, 3.865, 11.885], [4.306, 6.373, 5.8], [8.108, 4.556, 6.855], [7.948, 8.412, 7.488], [8.141, 2.042, 5.603], [10.068, 7.379, 10.68], [7.678, 2.603, 9.429], [0.878, 1.993, 14.32], [0.748, 5.422, 9.348], [2.309, 6.307, 12.491], [8.178, 8.204, 5.867], [9.547, 8.887, 10.909], [1.36, 10.481, 8.072], [1.685, 6.778, 5.673], [4.045, 1.539, 8.871], [5.794, 9.747, 9.272], [6.352, 3.6, 17.937], [8.206, 0.493, 6.157], [6.148, 6.028, 7.604], [1.035, 0.888, 15.549], [6.993, 0.261, 7.252], [9.977, 8.396, 16.477], [1.705, 9.254, 11.788], [1.627, 2.932, 8.201], [8.802, 3.104, 6.68], [9.887, 9.568, 9.477], [5.395, 8.51, 7.185], [6.852, 3.969, 9.106], [9.416, 3.338, 13.145], [1.124, 5.336, 13.036], [9.749, 0.4, 6.671], [2.838, 5.842, 6.327], [2.836, 2.589, 9.303], [9.833, 5.932, 9.983], [1.964, 7.908, 12.594], [6.639, 9.308, 7.92], [1.596, 1.596, 5.981], [3.328, 1.32, 11.979], [2.412, 4.269, 6.041], [4.653, 0.7, 11.259], [6.574, 1.542, 9.774], [9.667, 7.594, 5.678], [8.064, 9.692, 5.162], [2.395, 5.482, 9.41], [0.899, 9.18, 8.922], [7.376, 5.182, 8.172], [8.582, 5.991, 8.938], [8.145, 9.042, 11.644], [3.298, 4.123, 9.541], [4.565, 6.478, 22.026], [4.235, 8.227, 23.837], [3.087, 9.978, 23.411], [7.044, 4.728, 23.791], [8.029, 0.325, 17.746], [9.488, 8.231, 23.834], [7.087, 9.981, 21.832], [4.751, 7.47, 16.021], [0.423, 1.228, 22.305], [0.716, 4.731, 20.222], [5.68, 4.727, 22.313], [8.65, 6.24, 18.124], [3.09, 2.977, 23.409], [1.792, 4.733, 23.787], [2.511, 1.24, 16.207], [7.093, 6.472, 21.83], [5.134, 1.323, 16.022], [7.105, 10.176, 19.599], [4.563, 2.978, 22.018], [4.561, 9.98, 22.027], [9.814, 6.481, 22.022], [1.79, 1.228, 23.777], [9.487, 4.733, 23.838], [1.901, 9.833, 19.695], [1.618, 7.276, 15.366], [8.343, 6.478, 23.414], [5.678, 1.23, 22.316], [9.485, 1.224, 23.833], [8.341, 2.979, 23.42], [9.717, 4.524, 16.019], [1.837, 2.982, 21.825], [2.175, 2.852, 19.708], [4.701, 4.671, 18.481], [7.093, 2.978, 21.833], [3.057, 9.572, 17.904], [9.813, 2.982, 22.029], [0.733, 1.244, 20.188], [3.168, 6.067, 15.646], [9.807, 9.978, 22.016], [7.046, 8.228, 23.783], [9.92, 1.31, 18.464], [1.837, 9.975, 21.824], [1.842, 6.477, 21.825], [7.328, 2.998, 19.728], [9.993, 4.691, 18.591], [4.232, 1.232, 23.837], [4.607, 8.11, 18.388], [3.089, 6.477, 23.412], [5.908, 4.684, 20.188], [3.668, 2.731, 15.247], [2.076, 6.356, 19.718], [0.695, 8.075, 20.166], [0.756, 2.993, 18.322], [3.656, 2.93, 18.002], [0.428, 4.732, 22.31], [3.221, 8.048, 19.848], [1.794, 8.23, 23.782], [3.147, 1.021, 19.629], [8.316, 8.391, 19.538], [8.341, 9.977, 23.413], [7.044, 1.232, 23.792], [7.321, 6.494, 19.699], [5.861, 6.458, 18.312], [4.234, 4.724, 23.832], [0.427, 8.232, 22.306], [5.676, 8.229, 22.313], [3.362, 6.21, 17.808], [5.942, 1.331, 20.067], [8.491, 4.711, 20.052], [8.732, 3.1, 18.091], [8.49, 1.258, 19.979], [0.293, 9.931, 18.502], [3.244, 4.654, 19.92], [5.622, 9.924, 18.044], [7.523, 2.461, 15.497], [7.054, 4.238, 12.262], [0.368, 4.061, 14.451], [2.712, 6.156, 10.883], [8.045, 0.119, 14.168], [4.063, 0.817, 17.789], [0.979, 9.883, 14.891], [7.106, 0.549, 16.003], [0.72, 6.342, 18.221], [9.798, 7.996, 14.006], [6.381, 7.429, 13.766], [9.942, 7.991, 18.374], [0.113, 9.689, 11.916], [7.999, 8.7, 13.672], [9.694, 1.136, 12.959], [3.672, 2.242, 13.284], [7.708, 4.126, 16.432], [2.172, 4.207, 15.448], [5.684, 5.23, 13.486], [7.073, 8.77, 15.718]]}, "structure_after_r2SCAN": {"cell_angstrom": [10.5, 10.5, 29.0], "elements": "O Si Si O O Si Si O O Si O O O O O O Si Si O O O O O Si O O O O O Si O O Si Si Si O O O O O Si O Si O O Si O Si O O O O O O Si Si Si O Si O Si O O O O O Si Si Si O O O O O Hf O O O O O Hf O Hf O Hf O O O O Hf O O O O O Hf O Hf Hf O Hf O O Hf Hf O O O O Hf O O Hf O O Hf Hf O Hf Hf O Hf Hf O O O Hf O O O O Hf O Hf O O Hf Hf O O O O O O O O O O Zr O O Zr O Zr O O O Zr O Zr Ca O Zr O Ca O", "tags": "1000100101101101111100110000111110100111001011001001100111001011001001112222122121212212112222211222212112121122122112121111112121122112221111111111111111111111111111", "positions_angstrom": [[10.03, 0.809, 15.958], [0.858, 0.258, 6.549], [0.683, 7.931, 6.201], [0.767, 7.976, 7.831], [4.449, 4.196, 15.683], [5.648, 7.048, 6.456], [1.409, 3.101, 6.614], [3.4, 5.865, 13.367], [6.904, 7.275, 5.403], [5.192, 0.697, 9.73], [5.755, 7.9, 19.642], [8.52, 2.298, 8.077], [6.793, 5.337, 15.236], [8.626, 2.592, 10.718], [2.857, 6.079, 7.921], [2.429, 10.439, 12.419], [0.204, 8.059, 14.762], [6.14, 6.834, 15.078], [9.275, 5.059, 11.172], [1.879, 9.044, 10.196], [10.346, 3.455, 6.356], [1.143, 9.414, 5.667], [2.387, 2.013, 10.782], [8.37, 3.875, 11.758], [4.306, 6.373, 5.8], [8.108, 4.556, 6.855], [7.948, 8.412, 7.488], [8.141, 2.042, 5.603], [10.177, 7.338, 10.548], [7.648, 2.585, 9.405], [0.598, 1.761, 13.87], [0.71, 5.287, 9.295], [2.171, 6.238, 12.351], [8.178, 8.204, 5.867], [9.511, 8.798, 10.782], [1.36, 10.481, 8.072], [1.685, 6.778, 5.673], [4.045, 1.53, 8.849], [5.801, 9.74, 9.269], [6.249, 3.154, 17.46], [8.206, 0.493, 6.157], [6.148, 6.028, 7.604], [0.834, 0.607, 15.066], [6.993, 0.261, 7.252], [9.731, 8.099, 16.031], [1.571, 9.233, 11.806], [1.627, 2.932, 8.201], [8.802, 3.104, 6.68], [9.864, 9.555, 9.4], [5.395, 8.51, 7.185], [6.852, 3.969, 9.106], [9.051, 3.362, 13.136], [1.005, 5.192, 12.793], [9.749, 0.4, 6.671], [2.838, 5.842, 6.327], [2.83, 2.563, 9.298], [9.831, 5.888, 9.926], [1.851, 7.836, 12.54], [6.639, 9.308, 7.92], [1.596, 1.596, 5.981], [3.266, 1.25, 11.958], [2.412, 4.269, 6.041], [4.601, 0.64, 11.236], [6.541, 1.536, 9.785], [9.667, 7.594, 5.678], [8.064, 9.692, 5.162], [2.358, 5.43, 9.358], [0.899, 9.18, 8.922], [7.376, 5.182, 8.172], [8.578, 6.009, 8.897], [8.018, 8.773, 11.324], [3.3, 4.099, 9.54], [4.4, 6.059, 21.535], [4.069, 7.809, 23.346], [2.921, 9.559, 22.92], [6.878, 4.309, 23.299], [8.062, -0.222, 17.323], [9.323, 7.812, 23.343], [6.921, 9.562, 21.34], [4.639, 7.086, 15.678], [0.257, 0.809, 21.813], [0.588, 4.32, 19.714], [5.514, 4.308, 21.821], [8.563, 5.902, 17.698], [2.924, 2.559, 22.917], [1.626, 4.314, 23.296], [2.239, 0.93, 15.779], [6.927, 6.053, 21.338], [5.02, 0.931, 15.871], [7.116, 9.683, 19.132], [4.397, 2.559, 21.527], [4.396, 9.562, 21.535], [9.648, 6.063, 21.53], [1.625, 0.809, 23.286], [9.322, 4.314, 23.346], [1.838, 9.472, 19.229], [1.414, 7.009, 15.083], [8.177, 6.06, 22.923], [5.512, 0.811, 21.824], [9.32, 0.805, 23.341], [8.175, 2.56, 22.928], [9.638, 4.152, 15.786], [1.672, 2.563, 21.333], [1.996, 2.513, 19.241], [4.609, 4.318, 17.921], [6.927, 2.56, 21.342], [3.215, 9.376, 17.631], [9.648, 2.563, 21.538], [0.545, 0.851, 19.704], [2.947, 5.8, 15.403], [9.641, 9.559, 21.525], [6.881, 7.809, 23.292], [9.817, 0.882, 17.968], [1.672, 9.556, 21.332], [1.676, 6.059, 21.333], [7.23, 2.627, 19.235], [9.886, 4.303, 18.035], [4.066, 0.814, 23.345], [4.519, 7.731, 17.958], [2.924, 6.058, 22.921], [5.789, 4.26, 19.685], [3.535, 2.379, 15.311], [1.954, 5.99, 19.251], [0.566, 7.702, 19.684], [0.635, 2.591, 17.807], [3.535, 2.506, 17.551], [0.262, 4.313, 21.818], [3.089, 7.686, 19.421], [1.628, 7.811, 23.29], [2.994, 0.728, 19.382], [8.246, 7.974, 19.148], [8.175, 9.559, 22.922], [6.878, 0.814, 23.3], [7.221, 6.066, 19.227], [5.792, 6.059, 17.836], [4.068, 4.305, 23.34], [0.261, 7.813, 21.815], [5.51, 7.81, 21.821], [3.246, 5.97, 17.482], [5.715, 0.86, 19.353], [8.375, 4.289, 19.54], [8.608, 2.648, 17.633], [8.315, 0.851, 19.522], [0.313, 9.541, 17.948], [3.122, 4.271, 19.375], [5.759, 9.421, 17.508], [7.41, 1.852, 15.057], [6.841, 4.15, 11.908], [0.295, 3.832, 14.156], [2.636, 6.178, 10.775], [7.656, -0.428, 13.829], [4.353, 0.542, 17.848], [0.776, 9.575, 14.465], [6.882, -0.1, 15.715], [0.624, 5.969, 17.717], [9.645, 7.589, 13.59], [6.185, 6.92, 13.41], [9.84, 7.614, 17.901], [-0.04, 9.634, 11.87], [7.792, 8.185, 13.274], [9.06, 1.077, 12.944], [3.655, 2.175, 13.246], [7.624, 3.54, 15.93], [2.023, 3.927, 15.212], [5.328, 4.716, 13.208], [7.01, 8.177, 15.384]]}, "run_times": ["melt and quench of 2 cells with the learned potential PET-MAD, 64 runs (166 atoms): 1,982 to 6,646 s each on 4 vCPUs (AMD EPYC, Intel Xeon).", "r²SCAN relaxation, 126 runs (166 atoms): 110 to 870 s each on 16 vCPUs (AMD EPYC, Intel Xeon).", "HSE06 single point, 4 runs (166 atoms): 451 to 991 s each on 16 vCPUs (AMD EPYC, Intel Xeon)."]}